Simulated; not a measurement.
{"formula": "MoSi2", "space_group": "Pnma", "property": "orbital make-up of the electronic states", "method": {"name": "r²SCAN, with Löwdin's projections of the states", "program": "our DFT code", "known_error": "In our tests on 61 crystals, our DFT code and VASP agreed within 0.05 eV on a centre and 1 point on a share nine times in ten, but another choice of orbitals often changes a share by 10 to 60% of itself, and typically moves a centre by 0.1 eV, or by 0.3 for an early metal's d and 0.7 for a metal's p."}, "notes": ["Our DFT code projects the states on free atoms' orbitals, made orthogonal by Löwdin's method, and our own script averages over energy, so counts and shares are approximate.", "A shell's centre is the mean energy of the middle 80% of its filled states, over all its element's atoms, and its marks are the means around their 10% and 90% points. Its count includes its share of the bonds, so a formally empty shell has one too.", "Energies are from the Fermi level, and states are counted down to −17 eV. A shell may have gaps between its marks, so its centre is a mean and needn't be a level. Weight in a distant band can pull a mark far out, and the centre too.", "Densities of states are of both spins, and are converged to about 5%, except beside narrow peaks and in dips. Those at the Fermi level are averaged over about 0.1 eV, so beside a steep edge they take in its tail.", "The rest of the states lies in shells that aren't named, such as most elements' outer s, or in no orbital, as between the atoms. Most metals' empty p shells aren't projected on, so their neighbours' counts and shares take in part of that weight."], "values": {"filled_shells": {"Mo 4d": {"electrons_per_atom": 5.6, "centre_eV": -2.82, "lower_mark_eV": -6.8, "upper_mark_eV": -1.0}, "Si 3p": {"electrons_per_atom": 2.6, "centre_eV": -4.35, "lower_mark_eV": -9.5, "upper_mark_eV": -1.6}}, "states_at_the_fermi_level_per_eV_per_atom": 0.075, "mean_states_per_eV_per_atom_in_ranges_from_the_fermi_level": {"−1.5 to 0 eV": 0.37, "−0.3 to 0 eV": 0.11, "0 to 0.3 eV": 0.059, "0 to 1.5 eV": 0.17}, "shares_at_the_fermi_level_percent": {"Mo 4d": 79, "Si 3p": 17, "the rest": 4}, "states_at_the_fermi_level_per_eV_per_atom_of_its_element": {"Mo 4d": 0.18, "Si 3p": 0.019}}, "structure": {"cell": {"a": 6.05, "b": 3.333, "c": 8.376}, "sites": [["Mo", "4c", 0.2487, 0.25, 0.1739], ["Si", "4c", 0.3649, 0.25, 0.4627], ["Si", "4c", 0.4331, 0.25, 0.8789]], "relaxed_in": "r²SCAN", "starting_structure": "a calculated one from the Alexandria database"}, "ground_state": {"method": "r²SCAN", "program": "our DFT code", "energy_above_hull_meV_per_atom": 8, "magnetic_order": "none"}, "notes_on_the_results": {"notes": ["Within 1.5 eV of the Fermi level the density of states, per eV and atom and averaged over about 0.1 eV, is highest (1.08) at the lower end of that range. Within 1.5 eV of the Fermi level it is lowest (0.057) at +0.15 eV.", "The remaining notes are on the crystal's structure and ground state.", "The crystal lies 8 meV per atom above another structure of this formula, a measured one (COD 1010282) in space group I4/mmm."]}, "run_times": {"this_property": ["Our DFT code, r²SCAN single point with density of states (12 atoms, 330 k-points, 1,760-point k-mesh for the density of states): 18 s on 16 vCPUs (AMD EPYC)."]}}